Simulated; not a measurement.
{"formula": "SrBi2S4", "space_group": "Pnma", "property": "orbital make-up of the electronic states", "method": {"name": "r²SCAN+rVV10, with Löwdin's projections of the states", "program": "our DFT code", "known_error": "In our tests on 61 crystals, our DFT code and VASP agreed within 0.05 eV on a centre and 1 point on a share nine times in ten, but another choice of orbitals often changes a share by 10 to 60% of itself, and typically moves a centre by 0.1 eV, or by 0.3 for an early metal's d and 0.7 for a metal's p."}, "notes": ["Our DFT code projects the states on free atoms' orbitals, made orthogonal by Löwdin's method, and our own script averages over energy, so counts and shares are approximate.", "A shell's centre is the mean energy of the middle 80% of its filled states, over all its element's atoms, and its marks are the means around their 10% and 90% points. Its count includes its share of the bonds, so a formally empty shell has one too.", "Energies are from the valence-band top, and states are counted down to −17 eV. A shell may have gaps between its marks, so its centre is a mean and needn't be a level. Weight in a distant band can pull a mark far out, and the centre too.", "The shares of the highest filled and the lowest empty state are means over any states that are degenerate with them. Those within 0.3 eV can differ, since a flatter band nearby can outweigh that state.", "The rest of the states lies in shells that aren't named, such as most elements' outer s, or in no orbital, as between the atoms. Most metals' empty p shells aren't projected on, so their neighbours' counts and shares take in part of that weight.", "The empty d shell of Sr is projected on for the shares, and not for the counts.", "The d shell of Sr is wide enough to take in part of the neighbours' states, so its weight in the filled states can be too high.", "These states are calculated without spin–orbit coupling, which would split Bi 6p.", "The remaining notes are on the crystal's structure and ground state.", "Without spin–orbit coupling, the gap in r²SCAN+rVV10 of a compound of Pb, Bi or Po can be far wider than the real one, as it is in PbTe and Bi₂Te₃.", "With spin–orbit coupling a gap in r²SCAN+rVV10 is usually too narrow, so it needn't be nearer the real one than the gap without."], "values": {"filled_shells": {"Bi 6s": {"electrons_per_atom": 2.0, "centre_eV": -9.82, "lower_mark_eV": -13.4, "upper_mark_eV": -2.4}, "Bi 6p": {"electrons_per_atom": 2.1, "centre_eV": null, "lower_mark_eV": null, "upper_mark_eV": -2.1}, "S 3p": {"electrons_per_atom": 4.9, "centre_eV": -2.1, "lower_mark_eV": -4.5, "upper_mark_eV": -0.6}}, "shares_within_0.3_eV_of_the_valence_band_top_percent": {"S 3p": 81, "Bi 6s": 12, "Sr 4d": 2, "Bi 6p": 2, "the rest": 2}, "shares_within_0.3_eV_of_the_conduction_band_bottom_percent": {"Bi 6p": 60, "S 3p": 15, "Sr 4d": 7, "the rest": 17}, "shares_of_the_highest_filled_state_percent": {"S 3p": 83, "Bi 6s": 15, "the rest": 2}, "shares_of_the_lowest_empty_state_percent": {"Bi 6p": 60, "S 3p": 15, "Sr 4d": 6, "the rest": 18}}, "structure": {"cell": {"a": 12.122, "b": 4.042, "c": 14.677}, "sites": [["Sr", "4c", 0.2433, 0.25, 0.1624], ["Bi", "4c", 0.0702, 0.25, 0.3882], ["Bi", "4c", 0.0784, 0.25, 0.8995], ["S", "4c", 0.0869, 0.25, 0.5828], ["S", "4c", 0.2892, 0.25, 0.816], ["S", "4c", 0.3646, 0.25, 0.5325], ["S", "4c", 0.4796, 0.25, 0.2838]], "relaxed_in": "r²SCAN+rVV10", "starting_structure": "a guess, made by putting other elements into another crystal's structure, and relaxing or resizing it with learned potentials"}, "ground_state": {"method": "r²SCAN+rVV10", "program": "our DFT code", "energy_above_hull_meV_per_atom": 1, "magnetic_order": "none"}, "notes_on_the_results": {"notes": ["Part of Bi 6p lies far down, among the s bands, which pull its lower mark down to −12.2 eV, and can pull its centre too, which comes out at −4.42 eV, so neither is given as a value.", "The remaining notes are on the crystal's structure and ground state.", "An estimate puts this formula's other structure higher. It rests on a stored DFT result in our DFT code's r²SCAN+D3, shifted by a fit to the scale of our DFT code's r²SCAN+rVV10. Only the shift depends on a structure that a learned potential relaxed."]}, "run_times": {"this_property": ["Our DFT code, r²SCAN+rVV10 single point with density of states, 2 runs (28 atoms, 54 k-points, 280-point k-mesh for the density of states): 86 to 89 s each on 16 vCPUs (AMD EPYC).", "Of these, the runs added for the analysis of the shells (methods run: r²SCAN+rVV10) used 23 vCPU-minutes.", "Of these, the runs added for the analysis of the band edges (methods run: r²SCAN+rVV10) used 24 vCPU-minutes.", "A calculation may also rest on runs that weren't added for it."]}}